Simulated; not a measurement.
{"formula": "VW", "space_group": "P4/nmm", "property": "orbital make-up of the electronic states", "method": {"name": "r²SCAN, with Löwdin's projections of the states", "program": "our DFT code", "known_error": "In our tests on 61 crystals, our DFT code and VASP agreed within 0.05 eV on a centre and 1 point on a share nine times in ten, but another choice of orbitals often changes a share by 10 to 60% of itself, and typically moves a centre by 0.1 eV, or by 0.3 for an early metal's d and 0.7 for a metal's p."}, "notes": ["Our DFT code projects the states on free atoms' orbitals, made orthogonal by Löwdin's method, and our own script averages over energy, so counts and shares are approximate.", "A shell's centre is the mean energy of the middle 80% of its filled states, over all its element's atoms, and its marks are the means around their 10% and 90% points. Its count includes its share of the bonds, so a formally empty shell has one too.", "Energies are from the Fermi level, and states are counted down to −17 eV. A shell may have gaps between its marks, so its centre is a mean and needn't be a level. Weight in a distant band can pull a mark far out, and the centre too.", "Densities of states are of both spins, and are converged to about 5%, except beside narrow peaks and in dips. Those at the Fermi level are averaged over about 0.1 eV, so beside a steep edge they take in its tail.", "The rest of the states lies in shells that aren't named, such as most elements' outer s, or in no orbital, as between the atoms. Most metals' empty p shells aren't projected on, so their neighbours' counts and shares take in part of that weight.", "These states are calculated without spin–orbit coupling, which would split W 5d."], "caution": "The crystal's structure or ground state is in some doubt; see the notes after the results.", "structure": {"origin_choice": 2, "cell": {"a": 3.083, "c": 6.12}, "sites": [["V", "2c", 0.25, 0.25, 0.1208], ["W", "2c", 0.25, 0.25, 0.6308]], "relaxed_in": "r²SCAN", "starting_structure": "a calculated one from the Alexandria database"}, "values": {"filled_shells": {"V 3d": {"electrons_per_atom": 3.9, "centre_eV": -1.38, "lower_mark_eV": -3.4, "upper_mark_eV": -0.3}, "W 5d": {"electrons_per_atom": 5.0, "centre_eV": -2.41, "lower_mark_eV": -4.5, "upper_mark_eV": -0.6}}, "states_at_the_fermi_level_per_eV_per_atom": 0.9, "mean_states_per_eV_per_atom_in_ranges_from_the_fermi_level": {"−1.5 to 0 eV": 1.41, "−0.3 to 0 eV": 1.18, "0 to 0.3 eV": 0.6, "0 to 1.5 eV": 0.5}, "shares_at_the_fermi_level_percent": {"V 3d": 58, "W 5d": 28, "the rest": 14}, "states_at_the_fermi_level_per_eV_per_atom_of_its_element": {"V 3d": 1.04, "W 5d": 0.51}}, "ground_state": {"method": "r²SCAN", "program": "our DFT code", "energy_above_hull_meV_per_atom": 19, "magnetic_order": "none"}, "notes_on_the_results": {"notes": ["Within 1.5 eV of the Fermi level the density of states, per eV and atom and averaged over about 0.1 eV, is highest (1.73) at −0.70 eV. It stays above half of that from −2.23 to +0.03 eV, which reaches beyond those 1.5 eV. Within 1.5 eV of the Fermi level it is lowest (0.39) at +0.85 eV.", "The remaining notes are on the crystal's structure and ground state.", "Another structure of this formula, one from OQMD in space group Imma, lies 19 meV per atom below the crystal."]}, "run_times": {"this_property": ["Our DFT code, r²SCAN single point with density of states (4 atoms, 864 k-points, 4,851-point k-mesh for the density of states): 30 s on 4 vCPUs (Intel Xeon)."]}}